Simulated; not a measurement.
{"formula": "Cu5PuBr12", "space_group": "C2/m", "property": "band gap", "method": {"name": "HSE06, without phonons or spin–orbit coupling", "program": "dft", "known_error": "We have no test on such magnets, and in our tests on four magnetic dioxides of actinides HSE06 missed the measured gap by 0.3 eV on average."}, "notes": ["Whether the gap is direct is left open, since the calculated cell is nearly 3 copies of a smaller one, whose bands it folds together.", "HSE06 with spin–orbit coupling isn't set up here for magnets.", "Spin–orbit coupling, which is left out, splits a partly filled f shell, and may change this gap markedly.", "The remaining notes are on the crystal's structure and ground state.", "r²SCAN binds monovalent Cu in halides too weakly against divalent Cu and the metal, by 0.3 to 0.5 eV for each Cu atom in our tests against measurement. So it makes the real CuCl, CuBr and CuI unstable, and halides with less Cu too stable.", "A partly filled 5f shell has several states in r²SCAN, and a calculation can end in one that is up to 0.1 eV per atom above the lowest, with another gap and another ranking of the magnetic orders.", "r²SCAN puts the filled 5f levels of plutonium too high and the empty ones too low, which can close a gap, and then makes its magnetic order unreliable.", "Without a U, r²SCAN+rVV10 can turn an insulating oxide or halide with moments into a metal.", "r²SCAN+rVV10 can give a metal moments that are too large, or that the real one lacks, and can choose the wrong order."], "caution": "The crystal's structure or ground state is in some doubt; see the notes after the results.", "values": {"band_gap_eV": 0.45, "gap_type": null, "least_direct_gap_eV": null, "band_gap_with_spin_orbit_eV": null}, "structure": {"cell": {"a": 7.027, "b": 10.751, "c": 12.796, "beta": 104.48}, "sites": [["Cu", "2a", 0, 0, 0], ["Cu", "4g", 0, 0.3335, 0], ["Cu", "4h", 0, 0.1779, 0.5], ["Pu", "2d", 0, 0.5, 0.5], ["Br", "4i", 0.0876, 0, 0.3862], ["Br", "4i", 0.3313, 0, 0.8823], ["Br", "8j", -0.0996, 0.3189, 0.6327], ["Br", "8j", 0.1706, 0.1661, 0.1162]], "relaxed_in": "r²SCAN+rVV10", "starting_structure": "a calculated one from the Alexandria database"}, "ground_state": {"method": "r²SCAN+rVV10", "program": "dft", "energy_above_hull_meV_per_atom": 36, "band_gap_eV": 0.0, "band_gap_with_spin_orbit_eV": 0.0, "magnetic_order": "ferrimagnetic", "kind_of_order_is_decided_in_this_method": false}, "notes_on_the_results": {"notes": ["The remaining notes are on the crystal's structure and ground state.", "The crystal's relaxation moved far from the starting structure.", "The ground state's moments on plutonium are the spins alone, without the orbital moments that spin–orbit coupling brings. The real moments on plutonium, and their order, may be quite different, or they may vanish.", "The magnetic order is undecided, since the lowest states are too close to rank with confidence."]}, "run_times": {"this_property": ["HSE06 single point with band energies, 4 runs (18 atoms, 45 k-points, spin-polarised): from 54 min to 2.0 h (both of those: bands at 12 k-points) on 32 vCPUs (AMD EPYC), summing to 6.7 h.", "PBEsol+U single point, 2 runs (18 atoms, 9 k-points, spin-polarised): 11 to 21 s each on 4 vCPUs (AMD EPYC).", "PBEsol+U search for the lowest filling of the orbitals (18 atoms, 9 k-points, spin-polarised, light settings): 2.2 min on 4 vCPUs (AMD EPYC).", "Together these used 213 vCPU-hours."]}}